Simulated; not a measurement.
{"formula": "Ru2Rh6Pt", "space_group": "C2/m", "property": "band gap", "method": {"name": "HSE06, without phonons or spin–orbit coupling", "program": "dft", "known_error": "In our tests HSE06 closed several narrow gaps, of up to 0.3 eV, and an optical one of 0.75 eV. A zero can also be false where the real crystal has a lower symmetry."}, "values": {"band_gap_eV": 0.0, "band_gap_with_spin_orbit_eV": null}, "structure": {"cell": {"a": 8.535, "b": 3.805, "c": 8.081, "beta": 108.47}, "sites": [["Ru", "4i", 0.3294, 0, 0.7731], ["Rh", "4i", 0.0012, 0, 0.6668], ["Rh", "4i", 0.3303, 0, 0.4459], ["Rh", "4i", 0.3327, 0, 0.1118], ["Pt", "2a", 0, 0, 0]], "relaxed_in": "r²SCAN", "starting_structure": "a calculated one from the Alexandria database"}, "ground_state": {"method": "r²SCAN", "program": "dft", "energy_above_hull_meV_per_atom": 23, "band_gap_eV": 0.0, "band_gap_with_spin_orbit_eV": 0.0, "magnetic_order": "none"}, "notes_on_the_results": {"notes": ["HSE06 with spin–orbit coupling wasn't run, since so plain a metal would have no gap with it either."]}, "run_times": {"this_property": ["HSE06 single point with band energies (9 atoms, 144 k-points, bands at 13 k-points): 27 s on 16 vCPUs (AMD EPYC)."]}}